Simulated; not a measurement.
{"formula": "Ce5C2Cl9", "space_group": "P-1", "property": "magnetic ground state among collinear orders", "method": {"name": "r²SCAN+U (U = 1 eV on Ce)", "program": "dft", "known_error": "On oxides and halides of Ce and uranium we have tested it on only two measured magnets, which are too few to give its error."}, "notes": ["The moments are spins alone, and a site's is that within a sphere whose radius is about 0.4 of its atom's shortest bond.", "A label such as Ce1 counts that element's sites, in the structure's order.", "The electrons with a U may settle in several states, and this is the lowest that a search found in this cell. The moment on Ce is the spin alone, without the orbital moment, which opposes the spin and is usually larger.", "In our tests on UO₂, CeO₂ and CeF₃, the gap in r²SCAN+U was about 1 to 3 eV too narrow (against the measured gaps in Chen and Kaltsoyannis, J. Phys. Chem. C 126, 11426, 2022; Lukens et al., Chemical Science, 2023; and Itoh et al., Journal of Luminescence, 2009)."], "caution": "Some of these results are doubtful; see the notes after them.", "structure": {"cell": {"a": 8.673, "b": 8.816, "c": 11.936, "alpha": 90.64, "beta": 84.64, "gamma": 120.97}, "sites": [["Ce", "2i", 0.1131, 0.2942, 0.5069], ["Ce", "2i", 0.1526, 0.7337, 0.7414], ["Ce", "2i", 0.1932, 0.3965, 0.9932], ["Ce", "2i", 0.2099, 0.1122, 0.2166], ["Ce", "2i", 0.3937, 0.6288, 0.2699], ["C", "2i", 0.1413, 0.3274, 0.3105], ["C", "2i", 0.1608, 0.3575, 0.188], ["Cl", "1a", 0, 0, 0], ["Cl", "1h", 0.5, 0.5, 0.5], ["Cl", "2i", 0.0303, 0.6586, 0.2579], ["Cl", "2i", 0.1926, 0.1053, 0.7231], ["Cl", "2i", 0.1792, 0.7197, -0.0224], ["Cl", "2i", 0.226, 0.6743, 0.5046], ["Cl", "2i", 0.2166, 0.0415, 0.4479], ["Cl", "2i", 0.4185, 0.5785, 0.7701], ["Cl", "2i", 0.4534, 0.2841, -0.0305], ["Cl", "2i", 0.4742, 0.9894, 0.2299]], "relaxed_in": "r²SCAN+U (U = 1 eV on Ce)", "starting_structure": "a calculated one from the Materials Project"}, "values": {"magnetic_order": "ferrimagnetic", "kind_of_order_is_decided_in_this_method": false, "net_moment_μB_per_formula_unit": 1.0, "magnetisation_T": 0.03, "site_moments_μB": {"Ce1": [0.96, -0.96], "Ce2": 0.96, "Ce3": -0.95, "Ce4": [0.97, -0.97], "Ce5": 0.97}, "list_of_orders": [{"order": "the ground state's order (spins opposed in half of the Ce3–Ce4 pairs at 3.74 Å, half of the Ce1–Ce2 pairs at 3.85 Å, all of the Ce1–Ce1 pairs at 5.74 Å, half of the Ce4–Ce5 pairs at 6.07 Å and half at 6.26 Å)", "energy_meV_per_magnetic_atom": -1.6}, {"order": "spins opposed in all of the Ce3–Ce4 pairs at 3.74 Å, none of the Ce1–Ce2 pairs at 3.85 Å, all of the Ce1–Ce1 pairs at 5.74 Å, none of the Ce4–Ce5 pairs at 6.07 Å and none at 6.26 Å", "energy_meV_per_magnetic_atom": -1.5}, {"order": "spins opposed in all of the Ce3–Ce4 pairs at 3.74 Å, none of the Ce1–Ce2 pairs at 3.85 Å, none of the Ce1–Ce1 pairs at 5.74 Å, all of the Ce4–Ce5 pairs at 6.07 Å and none at 6.26 Å", "energy_meV_per_magnetic_atom": -1.5}, {"order": "parallel spins", "energy_meV_per_magnetic_atom": 0}]}, "ground_state": {"method": "r²SCAN+U", "program": "dft", "energy_above_hull_meV_per_atom": 0}, "notes_on_the_results": {"notes": ["By their coarse meshes of k-points, the list's energies can be several meV off.", "The crystal's relaxation moved far from the starting structure.", "The magnetic order is undecided, since the lowest states are too close to rank with confidence. One of them has opposed spins and no net moment, and the values are for another. Spins are opposed in half of the Ce3–Ce4 pairs at 3.74 Å and in half of the Ce1–Ce5 pairs at 3.76 Å. The pairs that Cl bridges at over 140° are Ce–Cl–Ce at 5.74 Å (180°) and 6.31 Å (180°), all opposed; Ce–Cl–Ce at 6.00 to 6.73 Å (161 to 180°), all parallel; and Ce–Cl–Ce at 6.07 to 6.44 Å (163 to 170°), half opposed.", "This is the lowest state found from 55 collinear starts. The list's distances and energies, per Ce, are from rougher runs with fewer k-points, on the structure relaxed from parallel spins. With the full k-points, and relaxed only where that promised a gain, this state lies 1.4 meV per Ce below parallel spins. Relaxing this order promised next to no gain, so its structure is the one to which the parallel start relaxed. In the rougher runs, an opposed order at −1.4 meV per Ce has a gap in r²SCAN+U that is 0.10 eV wider than parallel spins'. The list leaves out further states, from −1.5 up."]}}